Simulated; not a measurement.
{"step": "CH3C(CH)CH2* + O* → CH3C(CH)CH* + OH*", "face": "Mo(321)", "about": "Part of a network of reactions for the thermal atomic layer deposition of Mo on itself. The slab was cut from the crystal at rev-vdW-DF2's lattice (a = 3.149 Å), and is 8.2 Å thick, with its lowest 45% of atoms held. It has narrow (110) terraces, between close-packed steps. In rev-vdW-DF2's tests of this slab with Cl, CO and an adatom, a finer k-mesh than the energies' moved an energy of adsorption by up to 0.02 eV (0.9%), a wider cell (where the site was the same) by 0.010 eV (0.5%), and more held layers by 0.007 eV (0.4%), where the percentages are of those energies' mean size.", "method": "Plane-wave PAW DFT in our DFT code. rev-vdW-DF2 made the structures and vibrations, from starts that learned potentials proposed, and r²SCAN+rVV10, optB88-vdW and RPBE are single points on those structures. optB88-vdW is close kin to rev-vdW-DF2, so their agreement shows little, and RPBE has no dispersion, so it binds large fragments too weakly. A star marks what is adsorbed. Each fragment is alone in its cell on a clean face, where a film that grows is crowded and rough. Energies are electronic, with no zero-point energy unless they say so. The slab is Mo66, with its lowest 30 atoms held, in a cell of 1.11 nm² by 25 Å, with a dipole correction. Its k-mesh is 2×2 shifted for structures and 3×3 for energies, which are extrapolated from a Gaussian smearing of 0.2 eV. Each energy had a search for lower electronic states. rev-vdW-DF2's also tested for a magnet, and the other methods have spin only where it found one. Wavenumbers are with the slab held still, so by the reduced mass the stretch of a bond to one of its atoms is too low, by up to about half where that atom is much the lighter. Reactants and products are each at their lowest found, and apart, from runs that aren't among those timed here. Atoms count as bonded within 1.22 times the sum of their covalent radii plus 0.1 Å, and hollows of different stacking aren't told apart.", "search": "The learned potential PET-MAD began 18 scans and 40 guesses with the bonds half made, and refined the lowest, which it also tried at 24 other places. Another learned potential climbed from 32 copies of the lowest tops. DFT tried 1 of the lowest paths, and a lower one may exist. Moves between sites and conformers are taken to be faster than the step. One calculator jumped between all these structures, which is the likely cause of any warning on its trajectory's energy.", "known_errors": ["Against 15 barriers of small molecules on Ru, Rh, Ir and NiAl, derived from measurements (three are those of functionals that match molecular beams, one of them RPBE), the mean absolute error was 0.41 eV (46% of the mean size) in rev-vdW-DF2, 0.50 (55%) in r²SCAN+rVV10, 0.35 (39%) in optB88-vdW and 0.16 (18%) in RPBE. On average rev-vdW-DF2 put the 7 from the gas 0.56 eV (77%) too low, the 5 splittings on the surface 0.29 eV (31%) too low and the 3 recombinations 0.28 eV (22%) too high. In rev-vdW-DF2, 29 differences between them of over 0.2 eV (0.87 on average) were 58% off, and 86% had the right sign. So rev-vdW-DF2 missed our pass mark (0.2 eV and 25%, with differences under 50% off and 85% right in sign). RPBE met it. Trends between faces are barely tested. No measured case had a halogen, a precursor or a large ligand, or was on Mo or a silicide.", "A random 162 steps were searched again on PET-MAD alone, about three times as hard and from another seed. In rev-vdW-DF2 its top was over 0.1 eV lower (about 14% of a typical barrier) in 24, and that much higher in 11. Only 10 of the lower ones were converged saddles that lead to the products, and those were at most 0.5 eV lower.", "As a test of the program alone, VASP made r²SCAN+rVV10 single points on the same structures for 1099 steps of smaller fragments without spin. Its barriers differed from our DFT code's by a mean 0.004 eV (0.6% of their mean size), and by at most 0.03."], "outcome": "The top is a saddle that was converged on DFT's forces, with a negative curvature along its mode. DFT relaxations from its two sides gave the structures before and after it. Those could stop at 0.05 eV/Å, so either may be a shelf and no true minimum.", "top_above_the_reactants_eV": {"rev-vdW-DF2": 0.98, "r²SCAN+rVV10": 1.09, "optB88-vdW": 1.09, "RPBE": 1.31, "range": "0.33 eV, 30% of their mean size (0.11 eV without RPBE)"}, "reaction_energy_eV": {"rev-vdW-DF2": 0.07, "r²SCAN+rVV10": 0.06, "optB88-vdW": 0.13, "RPBE": 0.08, "range": "0.07 eV, of values near zero (0.07 eV without RPBE)", "signs": "agree"}, "rates": {"about": "By transition-state theory, at kT/h over the highest in free energy of the top and the two sides, with no tunnelling, diffusion or count of equivalent paths. Where two fragments meet, a constant is per site, and is to be multiplied by both coverages. The adsorbate's atoms vibrate harmonically on a rigid slab, with imaginary modes and those under 50 cm⁻¹ raised to that, which understates the entropy of what is loosely bound.", "°C": [200, 300, 400], "forward": {"rev-vdW-DF2_zero_point_change_to_the_top_eV": -0.15, "rev-vdW-DF2_prefactor_over_the_top_at_300_°C_per_s": "4.4e+12", "log10_rate_constant_per_s": {"rev-vdW-DF2": [3.7, 5.3, 6.4], "r²SCAN+rVV10": [2.5, 4.3, 5.6], "optB88-vdW": [2.5, 4.3, 5.6], "RPBE": [0.2, 2.4, 4.0], "range": [3.5, 2.9, 2.4], "range_without_RPBE": [1.2, 1.0, 0.8]}}, "backward": {"rev-vdW-DF2_zero_point_change_to_the_top_eV": -0.16, "rev-vdW-DF2_prefactor_over_the_top_at_300_°C_per_s": "1.3e+12", "log10_rate_constant_per_s": {"rev-vdW-DF2": [4.1, 5.5, 6.5], "r²SCAN+rVV10": [2.8, 4.4, 5.6], "optB88-vdW": [3.5, 5.0, 6.1], "RPBE": [0.7, 2.7, 4.1], "range": [3.4, 2.8, 2.4], "range_without_RPBE": [1.3, 1.1, 0.9]}}}, "in_rev-vdW-DF2": {"apart": {"CH3C(CH)CH2*": "C to 2 Mo; C to 1 Mo; C to 3 Mo; H to 1 Mo", "O*": "O to 3 Mo", "CH3C(CH)CH*": "C to 3 Mo (×2); C to 2 Mo", "OH*": "O to 2 Mo"}, "along_the_path": {"before": {"eV_against_the_top_on_the_structures_mesh": -0.65, "parting_C4–H5_Å": 1.15, "forming_H5–O11_Å": 2.2, "bonded": "C to 3 Mo (×2); C to 1 Mo; H to 1 Mo; O to 2 Mo"}, "top": {"eV_against_the_top_on_the_structures_mesh": 0.0, "parting_C4–H5_Å": 1.39, "forming_H5–O11_Å": 1.27, "bonded": "C to 3 Mo (×2); C to 1 Mo; O to 2 Mo"}, "after": {"eV_against_the_top_on_the_structures_mesh": -0.62, "parting_C4–H5_Å": 2.81, "forming_H5–O11_Å": 0.97, "bonded": "C to 3 Mo (×2); C to 1 Mo; H to 1 Mo; O to 2 Mo"}}, "at_the_top": {"bonds_to_the_slab_Å": {"C1–Mo(s)": [2.2, 2.25, 2.53], "C3–Mo(s)": [2.23], "C4–Mo(s)": [2.3, 2.33, 2.36], "O11–Mo(s)": [2.01, 2.05]}, "own_bonds_Å": {"C1–C3": 1.44, "C3–C4": 1.48, "C4–H5": 1.39, "C3–C7": 1.5}, "bader_charge_e": -2.03, "bader_charges_e": {"C1": -0.6, "C3": -0.11, "C4": -0.68, "C7": 0.03, "O11": -1.09}, "work_function_eV": {"clean": 4.45, "with_it": 4.25}, "d_band_centre_of_the_bonded_atoms_when_clean_eV": -0.2, "largest_move_of_a_slab_atom_Å": 0.15, "wavenumbers_cm-1": "1419i 121 143 189 233 239 291 323 370 463 496 558 565 580 757 779 816 959 985 1018 1074 1083 1191 1250 1294 1347 1420 1426 2656 2762 2915 2979 3011", "structure_Å": "C1 0.00 0.00 0.55; H2 0.76 -0.57 1.14; C3 -0.56 1.11 1.26; C4 -1.69 1.80 0.61; H5 -2.65 0.86 0.98; H6 -2.02 2.69 1.24; C7 -0.15 1.47 2.66; H8 -0.22 2.55 2.84; H9 -0.82 0.97 3.38; H10 0.89 1.15 2.87; O11 -3.42 -0.06 1.40; Mo(s) -0.74 -0.67 -1.41; Mo(s) 2.20 -0.06 -0.71; Mo(s) 0.25 1.88 -0.67; Mo(s) -2.68 1.27 -1.39; Mo(s) -1.75 3.75 -0.70; Mo(s) -2.74 -1.47 0.09; Mo(s) -4.86 0.43 0.10"}}, "run_times": ["a search for a fragment's poses with the learned potential PET-MAD (76 atoms): 450 s on 16 vCPUs (Intel Xeon).", "a search for a step's saddles with the learned potential PET-MAD (77 atoms): 1,363 s on 16 vCPUs (Intel Xeon).", "rev-vdW-DF2 search for a saddle and its ends in our DFT code, with the learned potential PET-MAD choosing the steps (77 atoms): 419 s on 16 vCPUs (AMD EPYC).", "rev-vdW-DF2 relaxation of a slab in our DFT code (66 atoms): 29 s on 16 vCPUs (AMD EPYC).", "rev-vdW-DF2 single point on a slab in our DFT code, with a search for lower electronic states, 3 runs (66 to 77 atoms): 16 to 697 s each on 16 vCPUs (AMD EPYC, Intel Xeon).", "r²SCAN+rVV10 single point on a slab in our DFT code, with a search for lower electronic states, 2 runs (66 to 77 atoms): 117 to 166 s each on 16 vCPUs (AMD EPYC).", "optB88-vdW single point on a slab in our DFT code, with a search for lower electronic states, 2 runs (66 to 77 atoms): 36 to 66 s each on 16 vCPUs (AMD EPYC).", "RPBE single point on a slab in our DFT code, with a search for lower electronic states, 2 runs (66 to 77 atoms): 34 to 47 s each on 16 vCPUs (AMD EPYC).", "searches for saddles and their ends with a learned potential, and not DFT (77 atoms): 10 s on one shared H100.", "rev-vdW-DF2 force constants of an adsorbate by finite differences in our DFT code, 2 runs (77 atoms): 621 to 732 s each on 16 vCPUs (AMD EPYC, Intel Xeon)."]}